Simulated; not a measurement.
{"material": "amorphous N₅₃Si₄₇ at 2.884 g/cm³", "family": "covalent amorphous films", "design": {"base": "Si", "second": "N", "second_percent": 53, "third": null, "third_percent": 0, "fourth": null, "fourth_percent": 0, "packing": 97}, "nominal_atomic_percent": {"N": 53.0, "Si": 47.0}, "method": "One cell of this glass, which learned potentials quenched from the melt and DFT then relaxed. One cell's values scatter about the glass's. Springs hindered gas molecules from forming while it was hot, and where there is Si they also hinder any O from bonding to C or H. The density is an input. So fast a quench leaves far more dangling bonds than a real film has, and the composition may really crystallise or unmix. VASP then calculated the cells in r²SCAN+rVV10 at one k-point, without spin. A cell counts as relaxed if no force is over 0.15 eV/Å. A learned potential proposes how the ions follow a strain or a field, and directions in which it slides are pinned. That can leave one cell's modulus a fifth too high. The moduli are Voigt's averages, an upper bound. Neighbours are counted within 0.4 Å of the sum of their covalent radii but not across four-membered rings, and their means are over the atoms other than hydrogen. The mean bond length averages each kind of bond's median, and leaves out bonds to hydrogen. The formation energy is from the elements' crystals and molecules, whose runs had their own cutoff and k-meshes, with no correction. The electrons' responses are plain r²SCAN's. The spectrum is of independent electrons on a finer mesh, with the empty bands raised by HSE06's shift. The index is at 633 nm, from ε∞ in a finite field, with that spectrum's dispersion. A defect's absorption can pull a cell's index below √ε∞.", "check_against_measurements": {"summary": "Against measurements on deposited films, at their measured densities, this method's mean error, and its root-mean-square error in a change, were: Young's modulus 15% high and 31% (9 cases, and 4 with no value); index 31% high and 76% (10 cases, and 7 with no value); dielectric constant κ 4% low and 23% (13 cases, and 1 with no value). Over amorphous materials of all sorts, they were 1% high and 2% for 50 bond lengths, and 1% high and 13% for 53 coordination numbers. The index did no better than predicting no change. No formation energy or thermal conductivity was compared.", "properties": {"Young's modulus": {"bar": "missed, with an error in a change of 31%, against a bar of 22% and 143% for predicting no change", "least_change_taken_as_resolved": "37%"}, "dielectric constant κ": {"bar": "missed, with an error in a change of 23%, against a bar of 15% and 40% for predicting no change", "least_change_taken_as_resolved": "27%"}, "mean bond length": {"bar": "missed, with an error in a change of 2.7% among films, against a bar of 2% and 22% for predicting no change", "least_change_taken_as_resolved": "4%"}, "mean coordination number": {"bar": "missed, with an error in a change of 13% (15% among films), against a bar of 10% and 69% for predicting no change", "least_change_taken_as_resolved": "17%"}}, "failed": {"refractive index": "an error in a change of 76%, against a bar of 3.5% and 18% for predicting no change"}}, "atoms_in_the_cell": {"N": 52, "Si": 46}, "density_g_per_cm3": 2.884, "youngs_modulus_gpa": 241.716, "mean_coordination": 3.449, "mean_bond_length_angstrom": 1.804, "formation_energy_ev_per_atom": -0.993, "pressure_gpa": -5.059, "static_dielectric_constant": 8.833, "refractive_index": 2.155, "bulk_modulus_gpa": 149.641, "shear_modulus_gpa": 98.196, "electronic_dielectric_constant": 4.682, "hse06_gap_between_levels_at_gamma_ev": 1.776, "failures": [], "structure_from_the_learned_potential": {"cubic_cell_side_angstrom": 10.517, "positions_angstrom": {"N": [[4.089, 6.241, 6.03], [5.891, 9.124, 0.189], [2.963, 8.775, 5.263], [6.56, 6.531, 7.377], [7.054, 7.364, 2.238], [3.564, 1.385, 9.18], [6.284, 4.778, 2.049], [4.729, 1.033, 6.497], [9.917, 4.142, 7.369], [6.666, 5.699, 4.781], [6.687, 9.006, 8.174], [1.874, 0.874, 5.112], [4.55, 1.015, 1.424], [8.182, 3.248, 5.451], [0.459, 7.427, 0.053], [9.976, 0.724, 1.571], [9.477, 9.806, 8.432], [8.994, 2.195, 9.13], [9.778, 5.692, 5.13], [9.852, 10.435, 4.336], [9.855, 8.466, 2.41], [1.694, 5.7, 6.763], [7.927, 2.303, 2.944], [4.373, 0.134, 3.942], [7.43, 10.1, 2.156], [0.003, 5.579, 2.306], [2.557, 9.588, 0.012], [2.101, 7.393, 1.903], [4.518, 6.876, 3.427], [4.998, 3.639, 10.052], [9.833, 4.975, 10.007], [9.971, 6.967, 7.896], [0.863, 3.213, 1.122], [0.877, 1.059, 9.44], [8.442, 8.578, 6.166], [5.438, 3.92, 6.954], [0.49, 3.381, 4.674], [5.641, 8.678, 5.607], [5.578, 6.337, 10.28], [0.654, 9.268, 6.478], [10.184, 1.435, 6.709], [8.023, 7.147, 9.946], [7.137, 0.434, 5.054], [7.382, 4.44, 8.931], [2.899, 2.51, 3.048], [3.133, 3.4, 5.623], [1.817, 10.033, 2.794], [6.247, 1.818, 8.525], [5.524, 2.545, 4.332], [2.098, 5.526, 4.009], [7.09, 1.461, 0.624], [3.518, 4.959, 1.551]], "Si": [[5.483, 10.455, 5.309], [4.451, 1.688, 3.163], [3.053, 6.209, 2.694], [10.457, 5.675, 6.796], [0.371, 0.264, 5.662], [4.696, 2.706, 5.895], [0.741, 1.521, 0.634], [4.008, 7.107, 9.436], [8.325, 9.659, 4.803], [2.898, 6.767, 7.462], [9.77, 6.68, 9.627], [2.506, 0.177, 1.348], [6.874, 8.14, 6.735], [2.188, 7.888, 0.217], [7.959, 3.986, 2.398], [4.308, 7.724, 4.978], [6.126, 0.06, 1.12], [8.099, 8.622, 2.832], [6.703, 7.589, 0.559], [7.916, 9.762, 9.038], [6.122, 6.151, 3.157], [0.405, 5.057, 3.949], [2.587, 3.401, 1.521], [5.159, 9.153, 9.038], [4.862, 0.804, 8.207], [5.113, 4.843, 0.773], [2.75, 10.155, 4.251], [7.532, 1.387, 9.539], [5.984, 3.486, 8.578], [8.286, 1.068, 1.839], [2.3, 8.997, 6.965], [10.017, 4.363, 1.141], [3.974, 2.315, 0.054], [8.233, 4.84, 4.617], [2.749, 5.079, 5.543], [6.967, 6.098, 9.005], [7.252, 2.095, 4.492], [0.039, 10.042, 2.769], [2.325, 0.113, 9.076], [9.804, 8.589, 7.235], [10.058, 1.007, 8.395], [2.018, 2.524, 4.581], [0.359, 7.203, 1.796], [9.811, 3.005, 6.035], [9.071, 3.912, 8.853], [5.749, 5.486, 6.27]]}}, "structure_relaxed_by_dft": {"cubic_cell_side_angstrom": 10.517, "positions_angstrom": {"N": [[4.23, 6.157, 5.848], [5.812, 9.17, 0.277], [2.973, 8.746, 5.252], [6.616, 6.502, 7.341], [7.205, 7.448, 2.181], [3.58, 1.269, 9.215], [6.316, 4.846, 1.934], [4.704, 1.046, 6.495], [9.869, 4.147, 7.331], [6.719, 5.732, 4.68], [6.819, 8.964, 8.319], [1.889, 0.886, 5.123], [4.53, 1.019, 1.466], [8.184, 3.286, 5.384], [0.297, 7.412, 0.102], [9.991, 0.74, 1.579], [9.547, 9.809, 8.482], [8.985, 2.163, 9.121], [9.763, 5.689, 5.078], [9.831, 0.002, 4.342], [9.88, 8.501, 2.517], [1.623, 5.781, 6.74], [7.897, 2.359, 2.911], [4.378, 0.134, 3.959], [7.431, 10.155, 2.221], [10.503, 5.559, 2.317], [2.433, 9.537, 0.007], [2.06, 7.355, 1.839], [4.56, 6.964, 3.33], [5.004, 3.503, 10.064], [9.872, 4.895, 9.959], [9.891, 6.959, 7.859], [0.879, 3.207, 1.123], [0.893, 1.096, 9.423], [8.438, 8.651, 6.199], [5.488, 3.899, 6.93], [0.491, 3.39, 4.671], [5.647, 8.707, 5.682], [5.4, 6.11, 9.999], [0.632, 9.293, 6.435], [10.172, 1.457, 6.703], [8.004, 6.867, 9.958], [7.123, 0.486, 5.065], [7.367, 4.358, 8.905], [2.886, 2.511, 3.073], [3.113, 3.449, 5.66], [1.812, 10.063, 2.812], [6.258, 1.735, 8.507], [5.502, 2.557, 4.326], [2.131, 5.56, 4.019], [7.088, 1.469, 0.62], [3.522, 4.93, 1.537]], "Si": [[5.474, 10.461, 5.337], [4.429, 1.689, 3.19], [3.074, 6.247, 2.665], [10.402, 5.686, 6.755], [0.376, 0.299, 5.662], [4.673, 2.737, 5.906], [0.752, 1.519, 0.613], [4.045, 7.085, 9.42], [8.32, 9.73, 4.862], [2.252, 6.898, 8.01], [9.721, 6.608, 9.602], [2.491, 0.101, 1.329], [6.9, 8.157, 6.832], [2.106, 7.764, 0.07], [7.921, 4.029, 2.318], [4.344, 7.686, 4.993], [6.101, 0.091, 1.167], [8.132, 8.677, 2.912], [7.33, 8.119, 0.483], [8.077, 9.64, 9.358], [6.17, 6.259, 3.03], [0.458, 5.066, 3.955], [2.601, 3.401, 1.553], [5.259, 9.094, 9.105], [4.883, 0.732, 8.193], [5.088, 4.84, 0.657], [2.761, 10.141, 4.271], [7.545, 1.298, 9.524], [5.979, 3.416, 8.563], [8.286, 1.105, 1.831], [2.268, 8.928, 6.948], [10.052, 4.367, 1.105], [3.965, 2.236, 0.066], [8.243, 4.879, 4.545], [2.806, 5.197, 5.613], [6.864, 6.012, 9.024], [7.227, 2.134, 4.475], [0.046, 10.077, 2.805], [2.285, 0.053, 9.075], [9.803, 8.618, 7.26], [10.054, 0.994, 8.39], [2.027, 2.558, 4.623], [0.325, 7.213, 1.819], [9.797, 3.02, 6.008], [9.039, 3.871, 8.821], [5.786, 5.495, 6.201]]}}, "run_times": ["melt and quenches on learned NEPs in LAMMPS, and an anneal on PET-MAD-S 1.6, 6 runs (98 to 102 atoms): 5,926 to 8,584 s each on 4 vCPUs (AMD EPYC).", "r²SCAN+rVV10 relaxation in VASP, 6 runs (98 to 102 atoms): 731 to 1,540 s each on 16 vCPUs (AMD EPYC).", "r²SCAN response to a field in VASP, 4 runs (98 to 102 atoms): 710 to 2,116 s each on 16 vCPUs (AMD EPYC, Intel Xeon).", "r²SCAN+rVV10 force constants in VASP, 3 runs (98 to 102 atoms): 328 to 796 s each on 16 vCPUs (AMD EPYC, Intel Xeon).", "r²SCAN+rVV10 elastic constants in VASP, 6 runs (98 to 102 atoms): 687 to 1,414 s each on 16 vCPUs (AMD EPYC).", "HSE06 levels in VASP, 4 runs (98 to 102 atoms): 87 to 179 s each on 16 vCPUs (AMD EPYC, Intel Xeon).", "r²SCAN optical spectrum in VASP, 4 runs (98 to 102 atoms): 377 to 686 s each on 16 vCPUs (AMD EPYC, Intel Xeon).", "r²SCAN+rVV10 force constants in VASP, with no result: 389 s on 16 vCPUs (AMD EPYC)."]}